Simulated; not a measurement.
{"formula": "BaY2MnS5", "space_group": "I4/mcm", "property": "phonon spectrum", "method": {"name": "harmonic phonons by finite displacements in r²SCAN", "program": "The DFT code for the forces and phonopy 4.13 for the interpolation, with our own scripts for the force constants and sums", "known_error": "In our tests of r²SCAN on magnetic insulators, mostly with a U, the highest optical frequency at Γ, without any longitudinal shift, was typically 1% from the measured one and at worst 35% (17 crystals), and the entropy, which lacks the spins' part, up to 22% too low (4)."}, "notes": ["The force constants are from frozen waves at 4 distinct wavevectors, on a superlattice that is at least 15 Å across.", "The LO–TO splitting is from Born charges and ε∞ found by perturbation theory with PBEsol+U, on the crystal as relaxed in PBEsol+U, with a U of 3.9 eV on Mn, so the longitudinal modes and the highest frequency are less sure than the rest.", "The optical frequencies at Γ are without the shift of the longitudinal modes.", "The sums over the modes are given whether or not the crystal survives to each temperature, and leave out anharmonicity, thermal expansion and the spins' part.", "An instability between the calculated wavevectors could be missed, as could a weak one to a uniform strain.", "The Debye temperature is that of a Debye spectrum with the same mean frequency, and can lie far from the usual one, which rests on the sound waves.", "The dispersion's lines are in the reciprocal axes of the conventional cell, and run from Γ up to the wave that doubles the primitive cell. A point with * is interpolated, which is least sure for the lowest branches, and can make a real mode imaginary. At ζ = 0 the longitudinal modes have their shift for that direction.", "Wavevectors q are in the reciprocal axes of the conventional cell.", "The remaining notes are on the crystal's structure and ground state.", "r²SCAN can choose the wrong magnetic order, or give one to a crystal that really has none."], "caution": "The crystal's structure or ground state is in some doubt; see the notes after the results.", "structure": {"cell": {"a": 7.721, "c": 13.65}, "sites": [["Ba", "4a", 0, 0, 0.25], ["Y", "8h", 0.1621, 0.6621, 0], ["Mn", "4b", 0, 0.5, 0.25], ["S", "4c", 0, 0, 0], ["S", "16l", 0.1508, 0.6508, 0.3706]], "relaxed_in": "r²SCAN", "starting_structure": "a guess, made by putting other elements into another crystal's structure, and relaxing or resizing it with learned potentials"}, "values": {"has_imaginary_modes": false, "highest_frequency_cm-1": 418, "optical_frequencies_at_gamma_cm-1": [61, 75, 75, 76, 81, 85, 85, 87, 87, 96, 104, 104, 105, 105, 109, 123, 123, 130, 134, 134, 136, 142, 144, 155, 158, 159, 165, 165, 166, 168, 168, 175, 177, 177, 206, 206, 206, 219, 222, 227, 236, 252, 252, 341, 341, 368, 372, 372, 381, 383, 398], "highest_longitudinal_frequency_at_gamma_cm-1": 414, "frequencies_at_zone_boundary_cm-1": {"q = (0, 0, 1)": [49, 49, 61, 62, 62, 74, 77, 77, 80, 80, 80, 80, 101, 101, 104, 104, 104, 116, 121, 121, 137, 138, 138, 139, 141, 152, 152, 153, 154, 166, 171, 171, 186, 186, 191, 192, 192, 195, 205, 205, 208, 209, 211, 237, 254, 254, 341, 341, 371, 371, 380, 386, 389, 418], "q = (1/2, 0, 1/2)": [55, 55, 62, 62, 74, 74, 84, 84, 89, 89, 93, 93, 95, 95, 102, 102, 110, 110, 123, 123, 124, 124, 128, 128, 145, 145, 152, 152, 156, 156, 166, 166, 183, 183, 194, 194, 197, 197, 210, 210, 217, 217, 239, 239, 248, 248, 340, 340, 371, 371, 383, 383, 396, 396], "q = (1/2, 1/2, 0)": [56, 62, 62, 73, 74, 74, 75, 77, 79, 79, 86, 86, 89, 96, 106, 108, 110, 113, 120, 127, 129, 130, 132, 132, 142, 150, 154, 159, 163, 163, 165, 167, 168, 182, 188, 196, 197, 200, 201, 204, 216, 225, 236, 236, 245, 264, 339, 340, 370, 370, 374, 383, 388, 408]}, "dispersion_cm-1": {"(ζ, 0, 0)": {"ζ = 0": [0, 0, 0, 61, 75, 75, 76, 81, 85, 85, 87, 87, 96, 104, 104, 105, 105, 109, 123, 128, 130, 134, 136, 142, 144, 155, 158, 159, 165, 165, 166, 166, 168, 175, 177, 177, 184, 206, 206, 219, 222, 227, 236, 249, 252, 255, 341, 341, 368, 372, 381, 383, 387, 398], "ζ = 1/2*": [48, 55, 64, 68, 70, 78, 79, 82, 89, 89, 93, 94, 94, 95, 98, 109, 111, 113, 120, 122, 122, 125, 128, 130, 147, 151, 152, 152, 157, 158, 160, 166, 184, 184, 189, 198, 199, 202, 204, 207, 212, 225, 238, 240, 242, 255, 340, 341, 375, 375, 376, 382, 389, 403], "ζ = 1": [49, 49, 61, 62, 62, 74, 77, 77, 80, 80, 80, 80, 101, 101, 104, 104, 104, 116, 121, 121, 137, 138, 138, 139, 141, 152, 152, 153, 154, 166, 171, 171, 186, 186, 191, 192, 192, 195, 205, 205, 208, 209, 211, 237, 254, 254, 341, 341, 371, 371, 380, 386, 389, 418]}, "(ζ, ζ, 0)": {"ζ = 0": [0, 0, 0, 61, 75, 75, 76, 81, 85, 85, 87, 87, 96, 104, 104, 105, 105, 109, 123, 128, 130, 134, 136, 142, 144, 155, 158, 159, 165, 165, 166, 166, 168, 175, 177, 177, 184, 206, 206, 219, 222, 227, 236, 249, 252, 255, 341, 341, 368, 372, 381, 383, 387, 398], "ζ = 1/4*": [35, 38, 62, 69, 74, 75, 77, 80, 81, 87, 88, 95, 100, 101, 105, 107, 109, 113, 115, 118, 122, 132, 135, 135, 141, 143, 146, 153, 156, 162, 163, 175, 178, 185, 188, 188, 190, 209, 212, 213, 220, 222, 225, 245, 249, 260, 340, 340, 371, 371, 376, 383, 387, 403], "ζ = 1/2": [56, 62, 62, 73, 74, 74, 75, 77, 79, 79, 86, 86, 89, 96, 106, 108, 110, 113, 120, 127, 129, 130, 132, 132, 142, 150, 154, 159, 163, 163, 165, 167, 168, 182, 188, 196, 197, 200, 201, 204, 216, 225, 236, 236, 245, 264, 339, 340, 370, 370, 374, 383, 388, 408]}, "(0, 0, ζ)": {"ζ = 0": [0, 0, 0, 61, 75, 75, 81, 85, 85, 86, 87, 87, 96, 104, 104, 105, 105, 109, 123, 123, 130, 134, 134, 136, 144, 150, 155, 158, 159, 165, 165, 168, 168, 175, 177, 177, 206, 206, 206, 210, 219, 227, 235, 236, 252, 252, 341, 341, 368, 372, 372, 381, 398, 414], "ζ = 1/2*": [31, 31, 60, 62, 71, 71, 81, 82, 82, 85, 87, 87, 93, 96, 96, 106, 106, 106, 123, 123, 133, 137, 137, 137, 148, 150, 157, 157, 157, 159, 170, 170, 172, 182, 183, 183, 202, 203, 206, 206, 213, 221, 225, 236, 253, 253, 341, 341, 372, 372, 374, 383, 394, 416], "ζ = 1": [49, 49, 61, 62, 62, 74, 77, 77, 80, 80, 80, 80, 101, 101, 104, 104, 104, 116, 121, 121, 137, 138, 138, 139, 141, 152, 152, 153, 154, 166, 171, 171, 186, 186, 191, 192, 192, 195, 205, 205, 208, 209, 211, 237, 254, 254, 341, 341, 371, 371, 380, 386, 389, 418]}}, "density_of_states": {"bin_width_cm-1": 25, "percent_of_modes": [0, 1, 8, 16, 12, 10, 12, 9, 9, 5, 2, 0, 0, 4, 4, 5, 2]}, "mean_frequency_cm-1": 175, "mean_frequency_by_element_cm-1": {"Ba": 77, "Y": 130, "Mn": 185, "S": 211}, "debye_temperature_of_the_mean_frequency_K": 336, "widest_gap_cm-1": 75, "branch_groups": [{"branches": 46, "range_cm-1": [0, 264], "kinetic_energy_percent": {"S": 50, "Y": 26, "Ba": 13, "Mn": 11}}, {"branches": 2, "range_cm-1": [339, 341], "kinetic_energy_percent": {"S": 82, "Mn": 16}}, {"branches": 6, "range_cm-1": [368, 418], "kinetic_energy_percent": {"S": 86, "Mn": 12}}], "zero_point_energy_meV_per_atom": 32.6, "vibrational_free_energy_meV_per_atom": {"50 K": 32, "100 K": 28, "200 K": 8, "298 K": -22, "600 K": -157, "1000 K": -395}, "vibrational_entropy_J_per_K_mol_atoms": {"50 K": 3.8, "100 K": 11.9, "200 K": 24.9, "298 K": 33.8, "600 K": 50.6, "1000 K": 63.2}, "isochoric_heat_capacity_J_per_K_mol_atoms": {"50 K": 7.7, "100 K": 15.6, "200 K": 21.4, "298 K": 23.2, "600 K": 24.5, "1000 K": 24.8}, "isochoric_specific_heat_at_298_K_J_per_g_K": 0.393, "mean_on_site_force_constant_N_per_m": {"Ba": 54, "Y": 104, "Mn": 141, "S": 103}, "rms_displacement_along_one_axis_at_298_K_Å": {"Ba": 0.107, "Y": 0.093, "Mn": 0.095, "S": 0.107}, "rms_displacement_along_one_axis_at_0_K_Å": {"Ba": 0.042, "Y": 0.042, "Mn": 0.047, "S": 0.057}, "rms_displacement_by_axis_at_298_K_Å": {"Ba": {"c": 0.116, "perpendicular to c": 0.101}, "Y": {"c": 0.094, "perpendicular to c": 0.093}, "Mn": {"c": 0.078, "perpendicular to c": 0.103}, "S": {"c": 0.108, "perpendicular to c": 0.107}}}, "ground_state": {"method": "r²SCAN", "program": "dft", "energy_above_hull_meV_per_atom": 78, "magnetic_order": "antiferromagnetic"}, "notes_on_the_results": {"notes": ["The zone's boundary is listed only where a wave doubles the cell. The softest mode there has 45% of its kinetic energy on Y, 26% on S, 15% on Ba and 14% on Mn, and moves the atoms mostly perpendicular to c.", "The forces are those of its calculated antiferromagnetic order at 0 K.", "The remaining notes are on the crystal's structure and ground state.", "Without a U, the gap in r²SCAN of a compound with moments on an open d shell can be several times too narrow."]}, "run_times": {"this_property": ["r²SCAN single point (18 atoms, 4×4×4 k-mesh, spin-polarised): 62 s on 4 vCPUs (Intel Xeon).", "r²SCAN single point, 41 runs (spin-polarised): from 26 s (18 atoms, 4×4×4 k-mesh) to 98 s (36 atoms, 32 k-points) on 16 vCPUs, summing to 33 min.", "PBEsol+U single point, 2 runs (18 atoms, spin-polarised): 15 s (3×3×3 k-mesh) and 43 s (5×5×5 k-mesh) on 4 vCPUs (Intel Xeon).", "PBEsol+U relaxation (18 atoms, 3×3×3 k-mesh, spin-polarised, 6 steps): 30 s on 4 vCPUs (Intel Xeon).", "PBEsol+U single point with band energies, 3 runs (18 atoms, 5×5×5 k-mesh, spin-polarised): from 17 s (bands at 17 k-points) to 30 s (bands at 41 k-points) on 16 vCPUs, summing to 66 s.", "PBEsol+U DFPT permittivity and Born charges with their ground state (18 atoms, 75 k-points, further k-points of its own for the field's response, spin-polarised): 78 s on 16 vCPUs (AMD EPYC).", "phonopy, phonon spectrum and thermal properties from given force constants (18 atoms): 5 s on 4 vCPUs (Intel Xeon).", "phonopy, phonon density of states from given force constants (18 atoms): 2 s on 4 vCPUs (Intel Xeon).", "phonopy, phonon dispersion from given force constants (18 atoms): 2 s on 4 vCPUs (Intel Xeon).", "Together these used 9.7 vCPU-hours."]}}